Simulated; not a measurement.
{"formula": "TaPdZn2", "space_group": "P4/mmm", "property": "electric field gradients and quadrupole couplings", "method": {"name": "r²SCAN", "program": "our DFT code", "known_error": "In our tests on 74 crystals, 83 quadrupole couplings of various elements lay typically 10% from the measured ones, and within 25% four times in five, though small ones can be far off."}, "notes": ["The gradients are for atoms at rest. Vzz is the tensor's principal value of largest size. A coupling is the size of eQVzz/h, for the isotope's tabulated quadrupole moment Q (Stone, IAEA, INDC(NDS)-0833, 2021).", "Spin–orbit coupling is left out, which can move the gradients at and beside Ta. In our tests it moved some heavy elements' by next to nothing, and Bi's in Bi₂Se₃ by over half.", "The gradient at Pd is what is left of large parts that cancel. In our repeats of gradients over 0.3 × 10²¹ V/m² that passed our other checks, our DFT code's and VASP's sizes differed by over a quarter at 3 of 36 sites of Pd and 12 of 55 of Pt."], "caution": "Some of these results are doubtful; see the notes after them.", "structure": {"cell": {"a": 2.898, "c": 7.073}, "sites": [["Ta", "1a", 0, 0, 0], ["Pd", "1b", 0, 0, 0.5], ["Zn", "2h", 0.5, 0.5, 0.2691]], "relaxed_in": "r²SCAN", "starting_structure": "a calculated one from the Alexandria database"}, "values": {"sites": {"Ta": {"Vzz_1e21_V_per_m2": 20.7, "asymmetry": 0.0, "isotope": "181Ta", "quadrupole_coupling_size_MHz": 1585, "highest_NQR_line_MHz": 340}, "Pd": {"Vzz_1e21_V_per_m2": 2.71, "asymmetry": 0.0, "isotope": "105Pd", "quadrupole_coupling_size_MHz": 43.2, "highest_NQR_line_MHz": 13.0}, "Zn": {"Vzz_1e21_V_per_m2": -2.48, "asymmetry": 0.0, "Vzz_axis": "along c", "isotope": "67Zn", "quadrupole_coupling_size_MHz": 7.32, "highest_NQR_line_MHz": 2.2}}}, "ground_state": {"method": "r²SCAN", "program": "our DFT code", "energy_above_hull_meV_per_atom": 112, "magnetic_order": "none"}, "notes_on_the_results": {"notes": ["At Ta and Pd, a coarser mesh of k-points may change the gradient by up to a quarter, or by 0.04 × 10²¹ V/m² where it is small."]}, "run_times": {"this_property": ["Our DFT code, r²SCAN single point with electric field gradients (4 atoms, 15,884 k-points): 23 s on 16 vCPUs (Intel Xeon).", "Our DFT code, r²SCAN single point with electric field gradients (4 atoms, 6,272 k-points): 48 s on 4 vCPUs (Intel Xeon).", "Together these used 9.3 vCPU-minutes."]}}